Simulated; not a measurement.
{"formula": "Hf2FePtSb2", "space_group": "I-42d", "property": "spin–orbit splittings at the band edges", "method": {"name": "r²SCAN with spin–orbit coupling", "program": "dft", "known_error": "In our tests on 11 semiconductors with no atom heavier than tellurium, r²SCAN's split-off energies were typically 5% under the measured ones (in Carrier and Wei, arXiv:cond-mat/0403409), while its gaps are usually too narrow, and its spin splittings have had only one test against measurement (Sakano et al., arXiv:1205.3005)."}, "notes": ["The bands, and so the gap, were made self-consistent with spin–orbit coupling, with no atom moved.", "Coordinates of k are in the reciprocal axes of the conventional cell.", "The remaining notes are on the crystal's structure and ground state.", "The gap in r²SCAN is typically 20 to 30% too narrow, by our tests."], "values": {"r²SCAN_gap_without_the_coupling_eV": 1.3, "r²SCAN_gap_with_the_coupling_eV": 1.27, "valence_top_at": "near k = (0.5, 0.5, 0.08)", "conduction_bottom_at": "near k = (0, 0, 0.92)", "valence_spin_splitting_meV": 10, "valence_spin_splitting_coefficient_α_eV_Å": 0.12, "conduction_spin_splitting_meV": 0}, "structure": {"cell": {"a": 6.223, "c": 12.306}, "sites": [["Hf", "8d", 0.2409, 0.25, 0.125], ["Fe", "4a", 0, 0, 0], ["Pt", "4b", 0, 0, 0.5], ["Sb", "8d", 0.7705, 0.25, 0.125]], "relaxed_in": "r²SCAN", "starting_structure": "a calculated one from the Open Quantum Materials Database"}, "ground_state": {"method": "r²SCAN", "program": "dft", "energy_above_hull_meV_per_atom": 0, "magnetic_order": "none"}, "notes_on_the_results": {"notes": ["Without the coupling, neither edge is a threefold level that lies clear of the other bands, so no split-off energy is given.", "Spins at the valence edge: the band's two branches lie 10.0 meV apart. The edge lies 0.043 Å⁻¹ from the zone-boundary point k = (0.5, 0.5, 0), where time reversal makes them meet, and 1.7 meV higher than the band there. Near that point they part by 2αk, with a linear coefficient α of 0.12 eV Å across [1 −1 0] and next to nothing along it. The spins keep mostly to one axis, along [1 −1 0]. Their component along it makes up 100% of their squared length, with each direction of k weighted by its splitting squared. The points that are equivalent to it, or nearly, have other axes, and over them all the share is 50%. Rashba's pattern makes up 50% of the spins' squared length, with the same weights.", "Spins at the conduction edge: the band's two branches lie within 1 meV of each other. The edge lies 0.043 Å⁻¹ from the zone-boundary point k = (0, 0, 1), where time reversal makes them meet, and 1.9 meV lower than the band there. That is more than the splitting, so the edge has been moved by something else, and no linear coefficient describes it."]}, "run_times": {"this_property": ["r²SCAN+SOC single point with band energies (12 atoms, 36 k-points, with a search for the band edges over many further k-points): 51 s on 16 vCPUs (AMD EPYC)."]}}